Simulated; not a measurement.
{"material": "amorphous Si₆₈C₂₂O₁₀ at 2.239 g/cm³", "family": "covalent amorphous films", "design": {"base": "Si", "second": "O", "second_percent": 10, "third": "C", "third_percent": 22, "fourth": null, "fourth_percent": 0, "packing": 91}, "nominal_atomic_percent": {"C": 22.0, "O": 10.0, "Si": 68.0}, "method": "One cell of this glass, which learned potentials quenched from the melt and DFT then relaxed. One cell's values scatter about the glass's. Springs hindered gas molecules from forming while it was hot, and where there is Si they also hinder any O from bonding to C or H. The density is an input. So fast a quench leaves far more dangling bonds than a real film has, and the composition may really crystallise or unmix. VASP then calculated the cells in r²SCAN+rVV10 at one k-point, without spin. A learned potential proposes how the ions follow a strain or a field, and directions in which it slides are pinned. That can leave one cell's modulus a fifth too high. The moduli are Voigt's averages, an upper bound. Neighbours are counted within 0.4 Å of the sum of their covalent radii but not across four-membered rings, and their means are over the atoms other than hydrogen. The mean bond length averages each kind of bond's median, and leaves out bonds to hydrogen. The formation energy is from the elements' crystals and molecules, with no correction. The electrons' responses are plain r²SCAN's. The spectrum is of independent electrons on a finer mesh, with the empty bands raised by HSE06's shift. The index is at 633 nm, from ε∞ in a finite field, with that spectrum's dispersion.", "check_against_measurements": {"summary": "Against measurements on deposited films, at their measured densities, this method's mean error, and its root-mean-square error in a change, were: Young's modulus 15% high and 31% (9 cases, and 4 with no value); index 31% high and 76% (10 cases, and 7 with no value); dielectric constant κ 4% low and 23% (13 cases, and 1 with no value). Over amorphous materials of all sorts, they were 1% high and 2% for 50 bond lengths, and 1% high and 13% for 53 coordination numbers. The index did no better than predicting no change. No formation energy or thermal conductivity was compared.", "properties": {"Young's modulus": {"bar": "missed, with an error in a change of 31%, against a bar of 22% and 143% for predicting no change", "least_change_taken_as_resolved": "37%"}, "dielectric constant κ": {"bar": "missed, with an error in a change of 23%, against a bar of 15% and 40% for predicting no change", "least_change_taken_as_resolved": "27%"}, "mean bond length": {"bar": "missed, with an error in a change of 2.7% among films, against a bar of 2% and 22% for predicting no change", "least_change_taken_as_resolved": "4%"}, "mean coordination number": {"bar": "missed, with an error in a change of 13% (15% among films), against a bar of 10% and 69% for predicting no change", "least_change_taken_as_resolved": "17%"}}, "failed": {"refractive index": "an error in a change of 76%, against a bar of 3.5% and 18% for predicting no change"}}, "atoms_in_the_cell": {"C": 22, "O": 10, "Si": 68}, "density_g_per_cm3": 2.239, "youngs_modulus_gpa": 113.044, "mean_coordination": 3.7, "mean_bond_length_angstrom": 2.098, "formation_energy_ev_per_atom": -0.142, "pressure_gpa": -4.652, "static_dielectric_constant": 13.412, "refractive_index": 3.612, "bulk_modulus_gpa": 54.024, "shear_modulus_gpa": 49.096, "electronic_dielectric_constant": 10.406, "hse06_gap_between_levels_at_gamma_ev": 0.849, "failures": [], "structure_from_the_learned_potential": {"cubic_cell_side_angstrom": 12.007, "positions_angstrom": {"C": [[11.02, 10.461, 5.315], [10.4, 7.752, 9.901], [0.067, 1.74, 5.949], [10.582, 1.634, 8.639], [0.826, 6.035, 9.933], [10.889, 9.495, 2.712], [7.801, 9.21, 10.283], [9.016, 2.965, 6.86], [9.992, 10.596, 8.469], [10.317, 0.345, 1.532], [9.747, 1.317, 4.266], [6.935, 2.576, 4.456], [1.215, 9.144, 10.127], [11.522, 0.479, 10.793], [10.353, 3.801, 10.704], [0.087, 8.305, 7.442], [10.466, 9.926, 11.648], [8.182, 10.866, 3.42], [0.68, 11.351, 7.863], [0.375, 0.347, 3.312], [0.028, 4.038, 7.842], [0.98, 10.884, 0.77]], "O": [[8.607, 11.881, 11.267], [6.201, 11.238, 10.509], [2.744, 0.665, 5.963], [0.813, 2.83, 10.153], [3.312, 9.998, 8.297], [2.233, 11.62, 10.183], [2.78, 4.176, 9.01], [2.023, 1.874, 8.043], [8.854, 8.49, 4.37], [2.159, 1.388, 11.868]], "Si": [[9.157, 6.586, 6.488], [1.657, 8.435, 6.322], [7.583, 5.389, 9.229], [1.496, 3.222, 8.734], [11.661, 11.12, 2.114], [11.367, 10.081, 7.159], [9.127, 4.47, 2.092], [4.239, 7.24, 9.946], [11.316, 4.961, 9.302], [2.129, 8.593, 3.038], [0.554, 5.118, 6.369], [1.376, 7.704, 0.923], [8.454, 3.488, 10.413], [9.652, 9.426, 9.97], [4.164, 9.887, 0.431], [11.223, 11.964, 8.963], [8.541, 2.216, 5.27], [1.906, 10.499, 9.037], [8.004, 4.599, 6.878], [11.278, 2.252, 10.258], [5.634, 6.906, 11.957], [2.529, 10.606, 1.829], [9.792, 7.047, 11.626], [5.769, 1.033, 4.353], [7.432, 10.706, 11.515], [0.183, 7.78, 9.337], [1.978, 2.153, 1.295], [1.259, 0.121, 11.404], [10.492, 3.043, 3.505], [6.636, 10.252, 9.183], [2.217, 0.551, 2.995], [10.171, 11.741, 11.83], [4.738, 9.073, 8.207], [6.984, 11.038, 4.996], [7.62, 9.834, 1.798], [10.943, 2.662, 7.184], [2.967, 4.263, 1.524], [8.739, 1.802, 8.444], [10.661, 4.932, 0.211], [2.543, 5.817, 9.071], [0.291, 9.466, 11.761], [8.896, 0.498, 2.791], [7.584, 7.36, 10.777], [11.67, 1.673, 2.066], [4.158, 5.513, 4.955], [7.376, 3.473, 0.749], [8.283, 11.401, 7.806], [4.319, 7.817, 3.842], [11.412, 7.192, 6.001], [2.621, 6.255, 6.7], [7.029, 1.912, 2.566], [7.264, 5.74, 3.216], [6.479, 4.372, 4.975], [2.788, 3.774, 3.932], [5.547, 8.516, 1.742], [9.646, 9.873, 4.049], [5.687, 8.929, 5.601], [0.504, 3.343, 4.829], [11.326, 0.398, 4.824], [0.969, 5.653, 11.941], [1.427, 0.856, 6.92], [7.639, 7.545, 4.965], [9.852, 8.919, 1.158], [2.742, 8.513, 11.139], [3.459, 1.479, 4.664], [5.598, 4.983, 1.332], [9.636, 6.467, 8.768], [0.076, 8.985, 4.281]]}}, "structure_relaxed_by_dft": {"cubic_cell_side_angstrom": 12.007, "positions_angstrom": {"C": [[11.02, 10.456, 5.315], [10.393, 7.741, 9.932], [0.085, 1.741, 5.952], [10.591, 1.627, 8.642], [0.823, 6.015, 9.955], [10.89, 9.486, 2.702], [7.778, 9.212, 10.299], [9.028, 2.97, 6.85], [9.987, 10.589, 8.463], [10.332, 0.342, 1.53], [9.766, 1.328, 4.255], [6.95, 2.581, 4.435], [1.223, 9.136, 10.144], [11.545, 0.468, 10.795], [10.327, 3.781, 10.706], [0.068, 8.274, 7.481], [10.457, 9.922, 11.655], [8.188, 10.872, 3.425], [0.683, 11.338, 7.855], [0.393, 0.33, 3.305], [0.042, 4.023, 7.843], [0.99, 10.886, 0.767]], "O": [[8.638, 11.889, 11.259], [6.311, 11.357, 10.38], [2.769, 0.689, 6.0], [0.804, 2.872, 10.186], [3.272, 9.938, 8.263], [2.246, 11.616, 10.169], [2.784, 4.166, 9.011], [2.003, 1.841, 8.1], [8.867, 8.47, 4.337], [2.186, 1.383, 11.864]], "Si": [[9.118, 6.65, 6.521], [1.588, 8.415, 6.315], [7.592, 5.4, 9.235], [1.494, 3.211, 8.753], [11.676, 11.103, 2.106], [11.371, 10.073, 7.17], [9.109, 4.472, 2.111], [4.208, 7.243, 9.99], [11.327, 4.941, 9.3], [2.111, 8.552, 3.02], [0.555, 5.121, 6.376], [1.352, 7.711, 0.924], [8.436, 3.485, 10.394], [9.641, 9.422, 9.984], [4.277, 10.163, 0.291], [11.231, 11.961, 8.968], [8.539, 2.181, 5.272], [1.89, 10.484, 9.045], [8.022, 4.609, 6.891], [11.283, 2.233, 10.268], [5.599, 6.978, 11.983], [2.578, 10.536, 1.773], [9.768, 7.052, 11.644], [5.763, 1.028, 4.344], [7.411, 10.762, 11.499], [0.189, 7.772, 9.374], [2.03, 2.105, 1.309], [1.28, 0.109, 11.404], [10.516, 3.038, 3.483], [6.645, 10.248, 9.157], [2.252, 0.462, 2.984], [10.193, 11.738, 11.828], [4.717, 9.064, 8.252], [6.996, 11.045, 4.986], [7.613, 9.835, 1.79], [10.954, 2.651, 7.19], [2.973, 4.25, 1.517], [8.743, 1.792, 8.445], [10.623, 4.931, 0.209], [2.548, 5.807, 9.09], [0.287, 9.473, 11.761], [8.912, 0.5, 2.783], [7.553, 7.374, 10.815], [11.68, 1.643, 2.067], [4.136, 5.512, 4.963], [7.365, 3.449, 0.755], [8.288, 11.38, 7.772], [4.325, 7.817, 3.788], [11.371, 7.156, 6.043], [2.608, 6.265, 6.715], [7.013, 1.88, 2.557], [7.216, 5.727, 3.221], [6.458, 4.368, 4.999], [2.782, 3.751, 3.948], [5.446, 8.647, 1.689], [9.657, 9.87, 4.04], [5.654, 8.939, 5.566], [0.509, 3.336, 4.831], [11.342, 0.388, 4.82], [0.931, 5.686, 11.955], [1.426, 0.844, 6.945], [7.613, 7.585, 4.933], [9.828, 8.916, 1.163], [2.786, 8.58, 11.234], [3.441, 1.432, 4.66], [5.61, 5.011, 1.293], [9.644, 6.457, 8.781], [0.119, 8.997, 4.274]]}}, "run_times": ["melt and quenches on learned NEPs in LAMMPS, and an anneal on PET-MAD-S 1.6, 6 runs (100 atoms): 2,243 to 3,290 s each on 4 vCPUs (Intel Xeon).", "r²SCAN+rVV10 relaxation in VASP, 6 runs (100 atoms): 454 to 1,518 s each on 16 vCPUs (AMD EPYC).", "r²SCAN response to a field in VASP, 4 runs (100 atoms): 1,101 to 3,532 s each on 16 vCPUs (AMD EPYC, Intel Xeon).", "r²SCAN response to a field in VASP (again, by damped steps, as the Born charges had missed their sum rule), 4 runs (100 atoms): 3,735 to 11,343 s each on 16 vCPUs (AMD EPYC, Intel Xeon).", "r²SCAN+rVV10 force constants in VASP, 4 runs (100 atoms): 597 to 1,156 s each on 16 vCPUs (AMD EPYC, Intel Xeon).", "r²SCAN+rVV10 elastic constants in VASP, 6 runs (100 atoms): 930 to 1,583 s each on 16 vCPUs (AMD EPYC, Intel Xeon).", "HSE06 levels in VASP, 4 runs (100 atoms): 92 to 184 s each on 16 vCPUs (AMD EPYC, Intel Xeon).", "r²SCAN optical spectrum in VASP, 4 runs (100 atoms): 364 to 414 s each on 16 vCPUs (Intel Xeon)."]}